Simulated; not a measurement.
{"formula": "NaYP2O7", "space_group": "P2_1", "property": "elastic stiffness", "method": {"name": "r²SCAN, from the stresses under strains of about 1% with the atoms relaxed, at 0 K", "program": "dft", "known_error": "In our tests of r²SCAN on semiconductors and insulators without moments, the bulk modulus was typically 6% from the measured one (167 crystals), and the shear modulus 4%, mostly too high (57)."}, "notes": ["The constants are the independent ones, in Voigt's notation, with x along a and y in the plane of a and b.", "The first three moduli are a polycrystal's, as Hill's means of Reuss's and Voigt's bounds, and they give the sound speeds and the Debye temperature. The hydrostatic bulk modulus is a single crystal's, in the limit of zero pressure. The minimum conductivity is Cahill's estimate of what vibrations alone would carry in the same solid fully disordered, at high temperature, and isn't the crystal's.", "An elastically stable crystal can still have unstable vibrations.", "The remaining notes are on the crystal's structure and ground state.", "The gap in r²SCAN is typically 20 to 30% too narrow, by our tests."], "caution": "Some of these results are doubtful; see the notes after them.", "values": {"bulk_modulus_GPa": 36.3, "shear_modulus_GPa": 25.5, "young_modulus_GPa": 62.0, "poisson_ratio": 0.22, "elastically_stable": true, "elastic_constants_GPa": {"C11": 108, "C12": 31.4, "C13": 31.8, "C22": 57.9, "C23": 2.3, "C33": 78.7, "C44": 15.0, "C55": 20.7, "C66": 47.1, "C15": -10.3, "C25": -4.3, "C35": -14.0, "C46": -1.0}, "density_g_per_cm3": 3.1, "hydrostatic_bulk_modulus_GPa": 30.8, "bulk_modulus_bounds_GPa": [30.8, 41.7], "shear_modulus_bounds_GPa": [22.5, 28.5], "universal_anisotropy_index": 1.7, "bulk_over_shear_modulus": 1.42, "young_moduli_along_x_y_z_GPa": [78.8, 47.8, 62.0], "linear_compressibilities_along_x_y_z_per_TPa": [1.52, 16.9, 14.0], "longitudinal_sound_speed_km_per_s": 4.76, "transverse_sound_speed_km_per_s": 2.87, "mean_sound_speed_km_per_s": 3.17, "debye_temperature_K": 393, "minimum_lattice_thermal_conductivity_W_per_m_K": 1.0}, "structure": {"cell": {"a": 7.081, "b": 5.326, "c": 8.679, "beta": 110.75}, "sites": [["Na", "2a", 0.1647, 0, 0.0526], ["Y", "2a", 0.2069, 0.5043, 0.7518], ["P", "2a", 0.1262, 0.5266, 0.3141], ["P", "2a", 0.4498, 0.478, 0.1887], ["O", "2a", 0.0233, 0.7451, 0.2018], ["O", "2a", 0.035, 0.2798, 0.2326], ["O", "2a", 0.1264, 0.5599, 0.4865], ["O", "2a", 0.2872, 0.5614, 0.0288], ["O", "2a", 0.3581, 0.1304, 0.7675], ["O", "2a", 0.3599, 0.5322, 0.3321], ["O", "2a", 0.4888, 0.1965, 0.1903]], "relaxed_in": "r²SCAN", "starting_structure": "a measured one from the Crystallography Open Database"}, "ground_state": {"method": "r²SCAN", "program": "dft", "energy_above_hull_meV_per_atom": 21, "magnetic_order": "none"}, "notes_on_the_results": {"notes": ["The crystal is so anisotropic that its polycrystal's bulk modulus, and what follows from that, is only a rough guide."]}, "run_times": {"this_property": ["r²SCAN relaxation in a fixed cell for the elastic constants, 9 runs (22 atoms, 72 k-points): from 26 s (5 steps) to 66 s (7 steps) on 16 vCPUs (AMD EPYC), summing to 6.6 min."]}}